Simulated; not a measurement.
{"formula": "CaPS4", "space_group": "P-1", "property": "band gap under pressure", "method": {"name": "r²SCAN+rVV10, from cells of slightly less and more volume with the shape and atoms relaxed, at 0 K", "program": "dft", "known_error": "In our tests of r²SCAN on nine mostly stiff crystals without moments, the gap's dE/d ln V was on average 1.0 eV from the measured one and its dE/dP 7 meV per GPa, though a soft crystal's error per GPa can be many times that."}, "notes": ["Its molecules, chains or layers are only weakly bound to one another, so the modulus, and any slope per GPa, is rough.", "The remaining notes are on the crystal's structure and ground state.", "The gap in r²SCAN+rVV10 is typically 20 to 30% too narrow, by our tests."], "caution": "Some of these results are doubtful; see the notes after them.", "values": {"gap_slope_with_pressure_meV_per_GPa": -64.1, "gap_slope_with_log_volume_eV": 0.93, "least_direct_gap_slope_with_log_volume_eV": 1.17, "hydrostatic_bulk_modulus_GPa": 14.4}, "structure": {"cell": {"a": 6.355, "b": 6.76, "c": 7.559, "alpha": 95.67, "beta": 90.94, "gamma": 112.09}, "sites": [["Ca", "2i", 0.017, 0.2413, 0.3441], ["P", "2i", 0.1547, 0.824, 0.2344], ["S", "2i", 0.1424, 0.6367, 0.9807], ["S", "2i", 0.166, 0.2133, 0.7016], ["S", "2i", 0.2917, 0.6925, 0.4119], ["S", "2i", 0.3504, 0.1186, 0.1847]], "relaxed_in": "r²SCAN+rVV10", "starting_structure": "a calculated one from the Alexandria database"}, "ground_state": {"method": "r²SCAN+rVV10", "program": "dft", "energy_above_hull_meV_per_atom": 85, "band_gap_eV": 2.66, "magnetic_order": "none"}, "notes_on_the_results": {"notes": ["With 2% less and more volume (steps of 0.02 in ln V), and the shape and atoms relaxed, the pressure changes by +0.30 and −0.28 GPa, which is a bulk modulus of 14.4 GPa. Each 1% of volume changes a by 0.88%, b by 0.40% and c by −0.04%, and the angles too.", "The r²SCAN+rVV10 gap changes by −17 meV when squeezed and by +20 meV when stretched, so dE/d ln V is 0.93 eV and dE/dP is −64.1 meV per GPa.", "The least direct gap changes by −24 meV when squeezed and by +23 meV when stretched, so its dE/d ln V is 1.17 eV and its dE/dP is −80.9 meV per GPa.", "A slope of under 1 eV in the volume is within the method's error, so even its sign is unsure.", "The remaining notes are on the crystal's structure and ground state.", "The crystal's relaxation moved far from the starting structure."]}, "run_times": {"this_property": ["r²SCAN+rVV10 relaxation in a fixed cell, 11 runs (12 atoms, 144 k-points): from 15 s (1 step) to 52 s (8 steps) on 16 vCPUs, summing to 5.4 min.", "r²SCAN+rVV10 single point with band energies, 3 runs (12 atoms, bands at 39 k-points): from 7 s (40 k-points) to 10 s (36 k-points) on 16 vCPUs (Intel Xeon), summing to 24 s.", "Together these used 93 vCPU-minutes."]}}